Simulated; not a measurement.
{"formula": "Rb2CrF8", "space_group": "C2/m", "property": "band gap", "method": {"name": "HSE06, without phonons or spin–orbit coupling", "program": "dft", "known_error": "In our tests on 44 magnetic insulators of 3d metals, HSE06 missed the measured gap, mostly an edge of absorption, by 0.7 eV on average, and was usually too wide."}, "notes": ["Whether the gap is direct is judged in the zone of the magnetic cell, which is twice as large as the crystal's primitive cell and folds its bands.", "The remaining notes are on the crystal's structure and ground state.", "r²SCAN can choose the wrong magnetic order, or give one to a crystal that really has none."], "caution": "The crystal's structure or ground state is in some doubt; see the notes after the results.", "values": {"band_gap_eV": 2.24, "gap_type": "direct", "least_direct_gap_eV": 2.24, "sizes_of_the_largest_moments_within_atomic_spheres_μB": {"Cr": 0.84, "F": 0.48}}, "structure": {"cell": {"a": 11.343, "b": 8.112, "c": 5.066, "beta": 114.14}, "sites": [["Rb", "4i", 0.3254, 0, 0.7], ["Cr", "2a", 0, 0, 0], ["F", "4i", 0.089, 0, 0.7914], ["F", "4i", 0.4315, 0, 0.3018], ["F", "8j", 0.1049, 0.1549, 0.226]], "relaxed_in": "r²SCAN", "starting_structure": "a calculated one from the Alexandria database"}, "ground_state": {"method": "r²SCAN", "program": "dft", "energy_above_hull_meV_per_atom": 41, "band_gap_eV": 0.66, "magnetic_order": "antiferromagnetic", "kind_of_order_is_decided_in_this_method": false}, "notes_on_the_results": {"notes": ["The remaining notes are on the crystal's structure and ground state.", "The magnetic order is undecided, since the lowest states are too close to rank with confidence."]}, "run_times": {"this_property": ["HSE06 single point with band energies (22 atoms, 16 k-points, bands at 6 k-points, spin-polarised): 59 s on 16 vCPUs (Intel Xeon)."]}}